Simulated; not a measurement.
{"formula": "BaCaLa", "space_group": "P4/nmm", "property": "Bader charges", "method": {"name": "r²SCAN, with Bader's analysis of the density", "program": "our DFT code", "known_error": "In our tests on over 100 crystals, our DFT code's and VASP's mean charges of an element differed by 0.01 e in the median, and by about 0.3 e at most, in perchlorates, where our DFT code's match a calculation with all the electrons."}, "notes": ["A Bader charge is not an oxidation state: in a salt it's usually smaller, and in an alloy it also counts how the atoms share the space.", "Our own script averages the atoms' charges, and gives any maximum of the density on a bond between two like atoms of a non-metal or metalloid to those atoms."], "caution": "Some of these results are doubtful; see the notes after them.", "structure": {"origin_choice": 2, "cell": {"a": 4.05, "c": 17.767}, "sites": [["Ba", "2c", 0.25, 0.25, 0.1038], ["Ca", "2c", 0.25, 0.25, 0.7179], ["La", "2c", 0.25, 0.25, 0.4338]], "relaxed_in": "r²SCAN", "starting_structure": "a calculated one from the Alexandria database"}, "values": {"mean_charges_e": null}, "ground_state": {"method": "r²SCAN", "program": "our DFT code", "energy_above_hull_meV_per_atom": 34, "magnetic_order": "antiferromagnetic"}, "notes_on_the_results": {"notes": ["A run for this analysis departs from the ground state's: the energy differs by over 25 meV per atom. So one of the two isn't converged, or they are in different states. For that reason its figures, which follow, don't count as the crystal's values.", "Bader charges, in e, as each element's mean: Ba +0.29, Ca +0.31 and La −0.58.", "The density has maxima away from the nuclei, whose 0.02 electrons per formula unit belong to no atom.", "The atoms' regions have mean volumes, in Å³, of: Ba 52.3, Ca 39.2 and La 54.1.", "The remaining notes are on the crystal's structure and ground state.", "The crystal's relaxation began in space group Pmmn with 6 atoms in the primitive cell, and ended within 0.03 Å of the higher symmetry of space group P4/nmm.", "DFT often gives a metal weak moments that the real one lacks, so this one's may not be real."]}, "run_times": {"this_property": ["Our DFT code, r²SCAN single point with Bader charges, 2 runs (12 atoms, 144 k-points, spin-polarised): 3.1 to 3.4 min each on 16 vCPUs (AMD EPYC)."]}}